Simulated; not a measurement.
{"formula": "Ag2BeSiS4", "space_group": "I-4", "property": "surface energy and band edges", "of": {"face": "(1 0 1)", "terminations": ["half a plane of Ag, with S at 0.91 Å and Be at 1.22 Å beneath it as cut", "half a plane of Ag, with S at 0.60 Å, Ag at 1.21 Å, S at 2.14 Å and Si at 2.43 Å beneath it as cut"]}, "method": {"name": "r²SCAN on a slab", "program": "dft"}, "notes": ["The cut leaves half of one plane on each side, and a face that ends in a whole plane can have very different values.", "The cut breaks 9.5 Ag–S (2.55 to 2.57 Å) and 3.2 Be–S (2.12 Å) bonds per nm², for the two new faces together.", "The slab's two sides differ, so its energy and stress are their means, and any pair of numbers is in the order of the terminations.", "The slab is bare and stoichiometric. A learned potential (PET-OMat) chose its cut.", "The remaining notes are on the crystal's structure and ground state.", "r²SCAN puts Cu's and Ag's filled d levels too high, so such a compound's gap is typically 0.6 to 1.1 eV too narrow, and can close."], "caution": "Some of these results are doubtful; see the notes after them.", "values": {"mean_surface_energy_J_per_m2": null, "ionisation_energy_eV": null, "electron_affinity_eV": null}, "structure": {"cell": {"a": 5.63, "c": 9.646}, "sites": [["Ag", "2a", 0, 0, 0], ["Ag", "2c", 0, 0.5, 0.25], ["Be", "2b", 0, 0, 0.5], ["Si", "2d", 0, 0.5, 0.75], ["S", "8g", 0.1858, 0.25, 0.6232]], "relaxed_in": "r²SCAN", "starting_structure": "a calculated one from the Alexandria database", "slab": {"atoms": 80, "thickness_A": 24.3, "surface_cell": {"a": 6.25, "b": 10.12, "gamma": 96.7}}}, "ground_state": {"method": "r²SCAN", "program": "dft", "energy_above_hull_meV_per_atom": 0, "magnetic_order": "none"}, "notes_on_the_results": {"notes": ["As cut, the slab has an electric field inside, from a polar cut or from charge that passes between its sides, and it wasn't relaxed. Another termination of this face needn't have one. Such a field tilts a slab's levels, and makes its energy depend on its thickness. So its figures are unreliable, and none is given as a value."], "on_the_method": {"known_error": "None applies, since it gives no value."}}, "run_times": {"this_property": ["The learned potential PET-OMat, first guess at the structure, which DFT may not use (8 atoms): 10 s on 4 vCPUs (AMD EPYC).", "The learned potential PET-OMat, screening and relaxations of candidate slabs, 4 runs (at most 128 atoms): from 72 s (1 face) to 6.7 min (14 faces) on 16 vCPUs (AMD EPYC), summing to 11 min.", "r²SCAN single point, 20 runs: from 15 s (48 atoms, 6 k-points, cell with vacuum) to 5.9 min (80 atoms, 54 k-points, cell with vacuum) on 16 vCPUs (AMD EPYC), summing to 26 min.", "r²SCAN single point, 8 runs: from 8 s (8 atoms, 112 k-points) to 82 s (48 atoms, 4 k-points, cell with vacuum) on 4 vCPUs, summing to 3.5 min.", "r²SCAN relaxation in a fixed cell, 6 runs (cell with vacuum): from 28 s (32 atoms, 9 k-points, 5 steps) to 95 s (48 atoms, 9 k-points, 15 steps) on 16 vCPUs (AMD EPYC), summing to 6.0 min.", "r²SCAN single point with band energies, 3 runs (cell with vacuum): from 52 s (48 atoms, 12 k-points, bands at 20 k-points) to 2.6 min (80 atoms, 8 k-points, bands at 22 k-points) on 16 vCPUs (AMD EPYC), summing to 5.5 min.", "r²SCAN single point with band energies (8 atoms, 4×4×4 k-mesh, bands at 1 k-point): 11 s on 4 vCPUs (Intel Xeon).", "HSE06 single point with band energies (8 atoms, 4×4×4 k-mesh, bands at 1 k-point): 16 s on 16 vCPUs (Intel Xeon).", "HSE06 single point, 3 runs (cell with vacuum): from 2.8 min (32 atoms, 4 k-points) to 16 min (48 atoms, 6 k-points) on 16 vCPUs (AMD EPYC), summing to 33 min.", "Together these used 22 vCPU-hours.", "These runs were for 6 cuts of its faces together."]}}